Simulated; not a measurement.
{"formula": "CaSn(CO3)2", "space_group": "R-3", "property": "refractive index and optical absorption", "method": {"name": "r²SCAN by independent particles, moved to HSE06's gap, without excitons, local fields, phonons or spin–orbit coupling", "program": "dft", "known_error": "In our tests on 54 crystals with direct gaps over 1.2 eV, it missed the refractive index measured below the gap by 3% on average, while Abbe numbers were about a quarter too high, and absorption near the edge was often only half the measured."}, "notes": ["Local fields, which are strong in a molecule or a molecular ion, would lower the index most along its bonds, and can halve the birefringence, though they hardly changed a carbonate's.", "Coordinates of k are in the reciprocal axes of the conventional cell.", "The remaining notes are on the crystal's structure and ground state.", "The gap in r²SCAN is typically 20 to 30% too narrow, by our tests."], "values": {"refractive_index_at_long_wavelengths": 1.84, "electronic_permittivity": 3.4, "refractive_index_at_589_nm": 1.89, "refractive_index_at_589_nm_by_polarisation": {"across c": 1.96, "along c": 1.74}, "birefringence_at_long_wavelengths": 0.201, "birefringence_at_589_nm": 0.223, "abbe_number": 25, "onset_of_direct_absorption_at_1_per_μm_eV": 4.85, "onset_above_band_gap_eV": 0.03, "onset_of_direct_absorption_at_10_per_μm_eV": 4.88, "direct_absorption_at_589_nm_per_μm": 0, "efficiency_of_an_ideal_solar_cell_0.5_μm_thick_by_direct_absorption_percent": 0.0}, "structure": {"cell": {"a": 5.108, "c": 17.47}, "sites": [["Ca", "3a", 0, 0, 0], ["Sn", "3b", 0, 0, 0.5], ["C", "6c", 0, 0, 0.2528], ["O", "18f", 0.0253, 0.2637, 0.7474]], "relaxed_in": "r²SCAN", "starting_structure": "a calculated one from the Alexandria database"}, "ground_state": {"method": "r²SCAN", "program": "dft", "energy_above_hull_meV_per_atom": 112, "magnetic_order": "none"}, "notes_on_the_results": {"notes": ["Every transition is moved up by 0.82 eV, which makes the least direct gap 4.85 eV, as in HSE06. The band gap in HSE06 is 4.81 eV, and without phonons nothing is absorbed between the two.", "The transition across r²SCAN's least direct gap, at the zone-boundary point k = (0.5, 0, 0.5), is allowed: its Kane energy 2|p|²/m is 1.68 eV, as a mean over polarisations (2.5 across c and 0.00 along c).", "Some polarisation reaches 1 per μm at 4.85 eV, and at 4.97 eV all of them do, a spread of 0.12 eV. By axis, it is first reached at 4.85 eV across c and 4.97 eV along c.", "Up to 12 eV, the mean ε₂, smoothed by 0.1 eV, has 5 peaks, of which the lowest in energy and the most prominent are 5.2 at 5.1 eV, 2.9 at 5.8 eV, 3.4 at 6.4 eV and 4.6 at 8.6 eV.", "The onsets share the error of HSE06's gap. In our tests on crystals other than halides to which it gave 4 to 6 eV, HSE06 missed 14 measured band gaps by 0.4 eV on average, nearly always too narrow, and 28 edges of absorption by as much, either way."]}, "run_times": {"this_property": ["HSE06 single point with band energies (10 atoms, 50 k-points, bands at 3 k-points): 10 s on 16 vCPUs (AMD EPYC).", "r²SCAN single point with independent-particle optics, 2 runs (10 atoms, 196 k-points): 10 s (1 k-point for the optics, 23 empty bands) and 3.9 min (35 empty bands, k·p interpolation between the k-points) on 4 vCPUs (AMD EPYC).", "Together these used 19 vCPU-minutes."]}}